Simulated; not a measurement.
{"formula": "K3In3RuO8", "space_group": "R-3m", "property": "magnetic ground state among collinear orders", "method": {"name": "r²SCAN", "program": "dft", "known_error": "On insulators without a U in our tests, it told rightly whether a magnet has a net moment or is an antiferromagnet in 124 of 135, missed measured ordered moments by 0.4 μB on average, and gave an order to 9 of 22 that really have none. Its competing phases and elements may have used any of our builds. Put on one zero, their energies agreed within 0.13 meV per atom in nine of ten, but about one magnetic run in fifty ended in another state."}, "notes": ["The moments are spins alone, and a site's is that within a sphere whose radius is about 0.4 of its atom's shortest bond. That holds only a third to three quarters of a 4d or 5d ion's spin.", "A label such as O2 counts that element's sites, in the structure's order."], "caution": "Some of these results are doubtful; see the notes after them.", "values": {"magnetic_order": "ferromagnetic", "kind_of_order_is_decided_in_this_method": false, "net_moment_μB_per_formula_unit": 2.0, "magnetisation_T": 0.1, "site_moments_μB": {"Ru": 1.25, "O2": 0.04}, "list_of_orders": [{"order": "spins opposed in 2/3 of the Ru–Ru pairs at 6.50 Å and 1/3 at 7.20 Å", "energy_meV_per_magnetic_atom": -0.1}, {"order": "spins opposed in 2/3 of the Ru–Ru pairs at 6.50 Å and 2/3 at 7.20 Å", "energy_meV_per_magnetic_atom": 0.0}, {"order": "parallel spins", "energy_meV_per_magnetic_atom": 0}, {"order": "spins opposed in none of the Ru–Ru pairs at 6.50 Å and all at 7.20 Å", "energy_meV_per_magnetic_atom": 0.3}]}, "structure": {"cell": {"a": 6.496, "c": 18.449}, "sites": [["K", "9d", 0.5, 0, 0.5], ["In", "9e", 0.5, 0, 0], ["Ru", "3a", 0, 0, 0], ["O", "6c", 0, 0, 0.2725], ["O", "18h", 0.1549, 0.8451, 0.0574]], "relaxed_in": "r²SCAN", "starting_structure": "a calculated one from the Alexandria database"}, "ground_state": {"method": "r²SCAN", "program": "dft", "energy_above_hull_meV_per_atom": 21}, "notes_on_the_results": {"notes": ["By their coarse meshes of k-points, the list's energies can be several meV off.", "The lowest orders that were compared lie within 1 meV per magnetic atom of each other, so in this method the crystal would order only below about 10 K, if at all, unless other pairs of spins couple more strongly.", "The magnetic order is undecided, since the lowest states are too close to rank with confidence. One of them has opposed spins and no net moment, and the values are for another.", "No state is clearly lower than this one, of those found from five collinear starts. The list's distances and energies, per Ru, are from rougher runs with fewer k-points, on the structure relaxed from parallel spins. With the full k-points, and relaxed only where that promised a gain, the best other state lies 0.1 meV per Ru lower. That is so slight that parallel spins are shown by convention. The gap depends on the order: in r²SCAN and on the same k-points, another state, with opposed spins and no net moment, has a gap that is 0.07 eV wider. The list leaves out the state without moments, which lies at +801.", "Without a U, the gap in r²SCAN of a compound with moments on an open d shell can be several times too narrow.", "The ground state leaves out spin–orbit coupling, which is strong on Ru, and can change or remove the moments, and with them the order and any gap."]}}